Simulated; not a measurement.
{"formula": "Np2H4S", "space_group": "R-3m", "property": "effective masses", "method": {"name": "r²SCAN without spin–orbit coupling or phonons, as the bare bands' conductivity masses, averaged over each edge's carriers at 300 K", "program": "The DFT code and BoltzTraP2 26.3.1"}, "notes": ["A carrier's mass is the harmonic mean over directions.", "The distance to the next band is the least at one k-point, among the states within 0.1 eV of the edge.", "The masses are averaged over magnetic domains.", "The moments are held in their order, which a real crystal may have lost at 300 K. Another order, even of nearly the same energy, can halve or double a heavy mass.", "Values are capped at 50 mₑ. A heavier mass is only rough, and the interpolation's noise can make it far too light.", "In reality an actinide's 5f bands are much changed by spin–orbit coupling and by correlation, which are left out, so the figures for any edge that is made of them are only a rough guide.", "Coordinates of k are in the reciprocal axes of the conventional cell.", "The remaining notes are on the crystal's structure and ground state.", "A partly filled 5f shell has several states in r²SCAN, and a calculation can end in one that is up to 0.1 eV per atom above the lowest, with another gap and another ranking of the magnetic orders.", "The ground state's moments on neptunium are the spins alone, without the orbital moments that spin–orbit coupling brings. The real moments on neptunium, and their order, may be quite different, or they may vanish.", "r²SCAN puts the filled 5f levels of neptunium too high and the empty ones too low, so the real gap may be much wider than r²SCAN's.", "r²SCAN can choose the wrong magnetic order, or give one to a crystal that really has none."], "caution": "Some of these results are doubtful; see the notes after them.", "values": {"electron_mass_mₑ": 0.89, "electron_masses_by_direction_mₑ": {"in the ab plane": 0.81, "along c": 1.1}, "electron_density_of_states_mass_mₑ": 1.0, "effective_density_of_conduction_states_at_300_K_per_cm3": 2.5e+19, "conduction_bottom_at": "zone-boundary point k = (0, 0.5, 1)", "distance_to_the_next_conduction_band_of_its_spin_eV": 0.73, "hole_mass_mₑ": 15, "hole_masses_by_direction_mₑ": {"in the ab plane": 11, "along c": "over 50"}, "hole_density_of_states_mass_mₑ": 16, "effective_density_of_valence_states_at_300_K_per_cm3": 1.6e+21, "valence_top_at": "zone-boundary point k = (0, 0, 1.5)", "distance_to_the_next_valence_band_of_its_spin_eV": 0.04}, "structure": {"cell": {"a": 3.834, "c": 21.261}, "sites": [["Np", "6c", 0, 0, 0.2445], ["H", "6c", 0, 0, 0.1359], ["H", "6c", 0, 0, 0.4331], ["S", "3a", 0, 0, 0]], "relaxed_in": "r²SCAN", "starting_structure": "a calculated one from the Alexandria database"}, "ground_state": {"method": "r²SCAN", "program": "dft", "energy_above_hull_meV_per_atom": 47, "magnetic_order": "antiferromagnetic"}, "notes_on_the_results": {"notes": ["Holes, whose edge lies at the zone-boundary point k = (0, 0, 1.5): 10.6 mₑ in the ab plane and 55 along c, with a harmonic mean of 14.5. Their density-of-states mass, with all bands and valleys, is 16.1 mₑ. At the edge's own wavevector, the next band of its spin lies 0.18 eV lower. Among the states within 0.1 eV of the edge, that vertical distance falls to about 0.04 eV.", "HSE06 puts the conduction bottom at Γ, so the electrons' masses may differ from these.", "HSE06 puts the valence top near k = (0, 0.1, 1.1), so the holes' masses may differ from these.", "The gap of these bands, 0.38 eV, is well under HSE06's, 1.94, so their edges may be other states than the real ones, or have other shapes.", "The remaining notes are on the crystal's structure and ground state.", "A distortion to a lower symmetry shifts atoms by up to 0.01 Å, which is averaged out in the structure that is given."], "on_the_method": {"known_error": "We have no test on magnets or on bands as narrow as its holes', whose masses depend strongly on the functional, and whose real carriers often hop as small polarons."}}, "run_times": {"this_property": ["r²SCAN single point with band energies, 5 runs (7 atoms, 500 k-points, spin-polarised): from 37 s (bands at 168 k-points) to 94 s (bands at 320 k-points) on 16 vCPUs (Intel Xeon), summing to 5.8 min.", "BoltzTraP2, band interpolation and Boltzmann transport (7 atoms, 8 bands, 685 irreducible k-points): 15 s on 4 vCPUs (AMD EPYC).", "Together these used 93 vCPU-minutes."]}}